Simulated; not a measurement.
{"formula": "GdOBr", "space_group": "P4/nmm", "property": "vacancy", "of": {"defect": "Gd vacancy", "charge": 0}, "method": {"name": "r²SCAN+rVV10 supercell, relaxed in a fixed cell", "program": "dft", "known_error": "In 25 pure metals the vacancy's energy was 0.3 eV from the measured one on average and up to 1.1 eV off, and five vacancies other than O's in compounds with a gap were 0.2 to 1.1 eV too low; no alloy or metallic compound was checked, and of magnetic compounds only two oxides, whose O vacancies were 0.3 and 0.9 eV too high."}, "notes": ["It is in an antiferromagnetic supercell of 60 atoms that repeats every 11.9 Å.", "In the compound the chemical potential of Gd is at most its element's, and wherever it is lower, the vacancy costs less by as much.", "Only the neutral defect was calculated, though in a crystal with a gap a charged one may cost less.", "The remaining notes are on the crystal's structure and ground state.", "The gap in r²SCAN+rVV10 is typically 20 to 30% too narrow, by our tests.", "r²SCAN+rVV10 can choose the wrong magnetic order, or give one to a crystal that really has none."], "caution": "Some of these results are doubtful; see the notes after them.", "structure": {"origin_choice": 2, "cell": {"a": 3.883, "c": 8.094}, "sites": [["Gd", "2c", 0.25, 0.25, 0.1434], ["O", "2a", 0.75, 0.25, 0], ["Br", "2c", 0.25, 0.25, 0.6596]], "relaxed_in": "r²SCAN+rVV10", "starting_structure": "a calculated one from the Materials Project"}, "values": {"formation_energy_with_its_atom_put_in_its_element_eV": 13.4, "the_same_with_no_atom_moved_eV": 14.41, "element_as": "ferromagnetic hcp Gd (space group P6_3/mmc)", "change_of_net_moment_muB": 6.0}, "ground_state": {"method": "r²SCAN+rVV10", "program": "dft", "energy_above_hull_meV_per_atom": 0, "magnetic_order": "antiferromagnetic"}, "notes_on_the_results": {"notes": ["Relaxing moves the nearest atoms: 4 O by between 0.79 Å inwards and 0.20 Å outwards. That counts only the distance from the site, and the whole move is up to 1.28 Å. The distances that shorten by 0.4 Å or more, to under 3.6 Å, are 1 O–O from 2.75 to 1.34 Å, 2 Gd–O from 4.49 to 3.48 Å, 1 O–O from 3.88 to 3.10 Å and 1 O–O from 3.88 to 3.29 Å.", "The crystal's gap in r²SCAN+rVV10 is 4.21 eV, and the vacancy leaves 1.0 empty states in it, about 1.2 eV above the valence band, and 1.0 empty states in it, about 3.9 eV above the valence band. Further empty levels lie down to about 0.3 eV under the conduction band, and its filled levels lie up to about 0.1 eV above the valence band.", "Many real oxides, nitrides and halides trap a hole on one or two anions beside a cation's vacancy, and a functional without exact exchange tends to spread it. So such a vacancy's empty levels may lie much deeper in the gap, and nothing here shows that it is a shallow acceptor.", "A learned potential (PET-OMat) gave DFT its first guess, and found no other low minimum by pushing the atoms around this vacancy. Three further starting structures for DFT had a new bond between two of the vacancy's anions, or one anion moved into the empty site. One of the first kind gave the lowest form. Also relaxed: the same site from its first guess, 0.52 eV higher (its largest move is O's 0.22 Å); the same site from a starting structure with bonded anions, 2.20 eV higher (its largest move is O's 1.29 Å, its shortest new contact is O–O at 1.32 Å and its highest filled level lies about 1.6 eV above the valence band)."]}, "run_times": {"this_property": ["The learned potential PET-OMat, relaxations of a supercell with a vacancy (59 atoms, 1 defect position): 41 s on 16 vCPUs (AMD EPYC).", "r²SCAN+rVV10 relaxation in a fixed cell, 5 runs (2×2×2 k-mesh, spin-polarised): from 67 s (59 atoms, 7 steps) to 4.2 min (59 atoms, 15 steps) on 16 vCPUs (AMD EPYC), summing to 12 min.", "r²SCAN+rVV10 single point, 5 runs (59 atoms, spin-polarised): from 33 s (2×2×2 k-mesh) to 90 s (16 k-points) on 16 vCPUs (AMD EPYC), summing to 4.4 min.", "r²SCAN+rVV10 single point, 2 runs (6 atoms, spin-polarised): 17 s (80 k-points) and 25 s (160 k-points) on 4 vCPUs (AMD EPYC).", "Together these used 4.7 vCPU-hours.", "Its runs, timed or not, include those on the perfect crystal, but not any shared ones behind its element's energy."]}}